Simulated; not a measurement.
{"formula": "SbTe", "space_group": "P-3m1", "property": "lattice thermal conductivity", "of": {"temperature_K": 300}, "method": {"name": "the phonons' Boltzmann equation with three-phonon, four-phonon and isotope scattering but none by electrons, and wave-like tunnelling between branches, on forces from r²SCAN+rVV10", "program": "The DFT code, phono3py 4.13 and FourPhonon 1.3, with our own scripts for the force constants", "known_error": "In our test of r²SCAN+rVV10 near 300 K on 14 crystals of layers or chains, and none of molecules, it was typically a factor of 1.4 from the measured value, and mostly too high. None of those was a metal or a magnet, or held hydrogen."}, "notes": ["The conductivity is a mean over directions, for the perfect lattice as it is at 0 K, whether or not that survives to this temperature.", "The force constants were fitted to the forces in 90 randomly displaced supercells, without the long-range forces of Born charges, which need a gap.", "The strongest bonds set the cubic forces' share, which says little of a loosely held atom.", "The carriers' medians are weighted by the heat that each mode carries, and that of the free path needn't be the product of the other two. These medians follow whichever modes still carry the heat, so more scattering can raise them.", "Branches are counted from the lowest at each wavevector.", "The phonons' mesh has 675 wavevectors, and a listed mode's share of the heat is that of all its equivalent wavevectors together. The modes nearest Γ also stand for the longer waves that the mesh misses, so their shares, and those of the lowest frequencies, depend on the mesh.", "Tunnelling between branches is in the conductivity, and is left out of the shares of the heat and of the medians. Tunnelling isn't calculated again for any figure in grains, with one isotope or without four-phonon scattering.", "The grains' walls are taken to scatter every phonon.", "The heat capacity and the diffusivity too are the vibrations' alone.", "The supercells' electrons are smeared by 0.2 eV, which weakens any anomaly that comes from the Fermi surface.", "Wavevectors q are in the reciprocal axes of the conventional cell.", "The values leave out spin–orbit coupling."], "caution": "Some of these results are doubtful; see the notes after them.", "structure": {"cell": {"a": 4.296, "c": 24.32}, "sites": [["Sb", "2c", 0, 0, 0.1301], ["Sb", "2d", "1/3", "2/3", 0.2919], ["Sb", "2d", "1/3", "2/3", 0.5315], ["Te", "2c", 0, 0, 0.3619], ["Te", "2d", "1/3", "2/3", 0.0607], ["Te", "2d", "1/3", "2/3", 0.7888]], "relaxed_in": "r²SCAN+rVV10", "starting_structure": "a calculated one from the Materials Project"}, "values": {"conductivity_W_per_m_K": 1.4, "conductivity_by_axis_W_per_m_K": {"a": 1.9, "b": 1.9, "c": null}, "isotopically_pure_conductivity_W_per_m_K": 1.4, "conductivity_in_100_nm_grains_W_per_m_K": 1.2, "lattice_thermal_diffusivity_mm2_per_s": 1.1, "isochoric_heat_capacity_MJ_per_m3_K": 1.26, "heat_carriers": {"median_free_path_nm": 9.5, "median_speed_km_per_s": 1.2, "median_lifetime_ps": 7.6, "percent_of_heat_capacity_that_carries_half_the_heat": 4.5}, "frequency_below_which_heat_is_carried_cm-1": {"50%": 39, "90%": 112}, "percent_of_heat_by_frequency_cm-1": {"0 to 20": 22, "20 to 40": 29, "40 to 60": 22, "60 to 80": 11, "80 to 100": 4, "100 to 120": 4, "120 to 140": 3, "over 140": 5}, "percent_of_heat_by_branch": {"1": 15, "2": 10, "3": 9, "4": 6, "5": 13, "6": 6, "7 to 36": 40}, "modes_that_carry_the_most_heat": [{"branch": 5, "at": "q = (1/15, 0, 0)", "equivalent_wavevectors": 6, "frequency_cm-1": 20, "speed_km_per_s": 3.2, "lifetime_ps": 29, "percent_of_heat": 4.7}, {"branch": 5, "at": "q = (0, 1/15, 1/3)", "equivalent_wavevectors": 6, "frequency_cm-1": 21, "speed_km_per_s": 2.6, "lifetime_ps": 29, "percent_of_heat": 2.5}, {"branch": 1, "at": "q = (1/15, 0, 0)", "equivalent_wavevectors": 6, "frequency_cm-1": 10, "speed_km_per_s": 1.9, "lifetime_ps": 42, "percent_of_heat": 2.4}, {"branch": 2, "at": "q = (1/15, 0, 0)", "equivalent_wavevectors": 6, "frequency_cm-1": 11, "speed_km_per_s": 1.9, "lifetime_ps": 36, "percent_of_heat": 2.0}, {"branch": 1, "at": "q = (1/15, 0, 1/3)", "equivalent_wavevectors": 6, "frequency_cm-1": 9, "speed_km_per_s": 1.2, "lifetime_ps": 73, "percent_of_heat": 1.4}, {"branch": 1, "at": "q = (0, 1/15, 1/3)", "equivalent_wavevectors": 6, "frequency_cm-1": 12, "speed_km_per_s": 1.9, "lifetime_ps": 26, "percent_of_heat": 1.2}, {"branch": 3, "at": "q = (0, 0, 1/3)", "equivalent_wavevectors": 2, "frequency_cm-1": 10, "speed_km_per_s": 2.1, "lifetime_ps": 60, "percent_of_heat": 1.1}, {"branch": 1, "at": "q = (1/15, 1/15, 1/3)", "equivalent_wavevectors": 12, "frequency_cm-1": 16, "speed_km_per_s": 1.5, "lifetime_ps": 23, "percent_of_heat": 1.1}], "heat_capacity_weighted_anharmonic_linewidth_percent_of_frequency": 2.9, "cubic_forces_at_classical_thermal_displacements_percent_of_harmonic": 21, "four_phonon_percent_of_heat_carrying_phonons_scattering": 13, "tunnelling_percent_of_conductivity": 12}, "ground_state": {"method": "r²SCAN+rVV10", "program": "dft", "energy_above_hull_meV_per_atom": 2, "magnetic_order": "none"}, "notes_on_the_results": {"notes": ["The lowest value by direction isn't settled, since much of it is tunnelling between modes, which this method overestimates across weakly bound layers or chains. So only the highest counts as a value.", "In r²SCAN+rVV10 the crystal has no gap, or one of under 0.1 eV. Heat that electrons carry, which is most of a good metal's, is left out, and so is their scattering of phonons. In our test, InAs, InSb and black phosphorus, whose calculated gaps are under 0.1 eV, came within 13% of their measured conductivities. Cu, TiC and θ-TaN came within 15% of the lattice's part in published calculations that have that scattering, but W was 4 times as high. Al was about 2 to 3.5 times as high as published even without it. TiN, HfN, TaC and NbC, which were checked for their high values, were 4 to 9 times as high as published lattice parts.", "The conductivity would be 15% higher without four-phonon scattering, and 3% lower in the relaxation-time approximation.", "Our own correction for the longest sound waves, which phono3py's mesh samples poorly, gives 7% of the conductivity.", "A separate calculation of its harmonic spectrum, by frozen waves, found no imaginary mode at its own wavevectors.", "The remaining notes are on the crystal's structure and ground state.", "Learned potentials relaxed some other structures of this formula and put them higher, and DFT didn't calculate them, so one may still be lower.", "The ground state's bands, in r²SCAN+rVV10, touch or overlap only slightly, and that functional can close a real gap."]}, "run_times": {"this_property": ["Drawing of randomly displaced supercells: 1 s on 4 vCPUs (AMD EPYC).", "r²SCAN+rVV10 single point, 94 runs: from 16 s (48 atoms, 9 k-points) to 66 s (60 atoms, 32 k-points) on 16 vCPUs, summing to 56 min.", "phono3py and FourPhonon, phonon Boltzmann transport with three-phonon scattering and randomly sampled four-phonon processes, after a fit of force constants to given forces (12 atoms, 675 three-phonon q-points): 4.2 min on 16 vCPUs (AMD EPYC).", "Together these used 16 vCPU-hours."]}}